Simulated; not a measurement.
{"formula": "CaY2MgO", "space_group": "P4/mmm", "property": "relaxed structure and formation energy", "method": {"name": "r²SCAN", "program": "dft", "known_error": "On compounds other than oxides and halides in our tests, it missed measured formation enthalpies by 0.06 eV per atom and volumes by 1.6% on average. Its competing phases and elements may have used any of our builds. Put on one zero, their energies agreed within 0.13 meV per atom in nine of ten, but about one magnetic run in fifty ended in another state."}, "notes": ["A learned potential took the relaxation's first steps, and DFT finished it. No distortion of lower symmetry was looked for, except any that an order of spins or orbitals brings, so the crystal may be unstable against one.", "The hull is built from a list of measured and predicted phases of these elements, in the same method. Most of those were relaxed by a learned potential and then loosely by DFT, which in a few left the potential's cell as it was.", "In our tests the cohesive energies of 22 transition metals missed by 0.4 eV per atom on average, and a compound carries its elements' errors in proportion.", "The states at the Fermi level are averaged over about 0.1 eV.", "The formation energy is relative to fcc Ca, hcp Y (ferromagnetic in r²SCAN, unlike the real metal; the moments lower that metal by about 40 meV per Y atom), hcp Mg and O₂ molecules.", "Our list of phases has no other structure of this formula, so none was compared."], "values": {"formation_energy_eV_per_atom": -1.248, "energy_above_hull_meV_per_atom": 87, "cohesive_energy_eV_per_atom": 4.22, "band_gap_eV": 0.0, "states_at_fermi_level_per_eV_per_atom": 0.79, "unenhanced_sommerfeld_coefficient_mJ_per_K2_per_mol_of_atoms": 1.85, "density_g_per_cm3": 3.7, "volume_Å3_per_atom": 23.2, "magnetic_order": "none", "dimensions_of_bonding": 3, "is_polar": false, "nearest_neighbours_Å": {"Y–O": 2.42, "Ca–O": 2.47, "Ca–Mg": 3.42}, "neighbours": {"Ca": "2 O at 2.47 Å (180° apart) and 4 Mg at 3.42 Å", "Y": "2 O at 2.42 Å (180° apart), 4 Y at 3.42 Å, 4 Ca at 3.46 Å and 4 Mg at 3.46 Å", "Mg": "4 Ca at 3.42 Å and 8 Y at 3.46 Å [cuboctahedron]", "O": "4 Y at 2.42 Å and 2 Ca at 2.47 Å [OY₄Ca₂ octahedron]"}, "lowest_mixture_of_other_formulas": [{"formula": "YMg", "space_group": "Pm-3m", "share_of_atoms": 0.4, "formation_energy_eV_per_atom": -0.112, "structure_is_from": "the Materials Project"}, {"formula": "Y2O3", "space_group": "Ia-3", "share_of_atoms": 0.333, "formation_energy_eV_per_atom": -3.871, "structure_is_from": "the Materials Project"}, {"formula": "Ca", "share_of_atoms": 0.2}, {"formula": "Y", "share_of_atoms": 0.067}], "energy_above_that_mixture_meV_per_atom": 87}, "structure": {"cell": {"a": 4.842, "c": 4.949}, "sites": [["Ca", "1a", 0, 0, 0], ["Y", "2e", 0, 0.5, 0.5], ["Mg", "1c", 0.5, 0.5, 0], ["O", "1b", 0, 0, 0.5]], "relaxed_in": "r²SCAN", "before_relaxation": {"source": "a calculated one from the Alexandria database", "space_group": "P4/mmm", "cell": {"a": 4.848, "c": 4.986}, "sites": [["Ca", "1a", 0, 0, 0], ["Y", "2e", 0, 0.5, 0.5], ["Mg", "1c", 0.5, 0.5, 0], ["O", "1b", 0, 0, 0.5]]}}, "notes_on_the_results": {"notes": ["No lower state came from starting with parallel or opposed spins."]}, "run_times": {"relaxation_and_ground_state": ["The learned potential PET-MAD, first guess at the structure, which DFT may not use (5 atoms): 13 s on 4 vCPUs (AMD EPYC).", "r²SCAN single point, 17 runs: from 4 s (5 atoms, 250 k-points, light settings) to 21 s (10 atoms, 144 k-points, spin-polarised, light settings) on 4 vCPUs (AMD EPYC), summing to 2.7 min.", "r²SCAN relaxation (5 atoms, 320 k-points, 4 steps): 6 s on 4 vCPUs (AMD EPYC).", "r²SCAN single point with band energies (5 atoms, 360 k-points, bands at 193 k-points): 6 s on 4 vCPUs (AMD EPYC).", "Together these used 12 vCPU-minutes."]}}